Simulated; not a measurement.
{"formula": "MgTiAu4", "space_group": "P4/mmm", "property": "magnetic ground state among collinear orders", "method": {"name": "r²SCAN", "program": "dft", "known_error": "On metals with no moment on V to Ni or in an f shell in our tests, it told rightly whether a magnet has a net moment or is an antiferromagnet in 4 of 7, gave moments to 7 of 18 that have no magnetic order, and made weak magnets' moments several times too large. Its competing phases and elements may have used any of our builds. Put on one zero, their energies agreed within 0.13 meV per atom in nine of ten, but about one magnetic run in fifty ended in another state."}, "notes": ["The moments are spins alone, and a site's is that within a sphere whose radius is about 0.4 of its atom's shortest bond.", "The values with spin–orbit coupling rest on a further run, with no atom moved and the spins started along c. All the others leave it out."], "caution": "Some of these results are doubtful; see the notes after them.", "structure": {"cell": {"a": 3.429, "c": 8.78}, "sites": [["Mg", "1a", 0, 0, 0], ["Ti", "1d", 0.5, 0.5, 0.5], ["Au", "2g", 0, 0, 0.3422], ["Au", "2h", 0.5, 0.5, 0.1627]], "relaxed_in": "r²SCAN", "starting_structure": "a calculated one from the Alexandria database"}, "values": {"magnetic_order": "antiferromagnetic", "kind_of_order_is_decided_in_this_method": true, "net_moment_μB_per_formula_unit": 0.0, "site_moments_μB": {"Ti": [0.69, -0.69]}, "with_spin_orbit": {"sizes_of_spin_moments_μB": {"Ti": 0.6}}, "without_it_on_the_same_k_points": {"sizes_of_spin_moments_μB": {"Ti": 0.7}}, "list_of_orders": [{"order": "the ground state's order (spins opposed in all of the Ti–Ti pairs at 3.42 Å and none at 8.79 Å)", "energy_meV_per_magnetic_atom": -25}, {"order": "spins opposed in all of the Ti–Ti pairs at 3.42 Å and all at 8.79 Å (0.5 μB on Ti)", "energy_meV_per_magnetic_atom": -12.6}, {"order": "no moments", "energy_meV_per_magnetic_atom": 0}, {"order": "parallel spins (0.5 μB on Ti)", "energy_meV_per_magnetic_atom": 0.9}]}, "ground_state": {"method": "r²SCAN", "program": "dft", "energy_above_hull_meV_per_atom": 55}, "notes_on_the_results": {"notes": ["By their coarse meshes of k-points, the list's energies can be several meV off.", "The crystal lies 55 meV per atom above another structure of this formula, one built by analogy with a form of MgPdAu₄, in space group Cmmm.", "Spins are opposed in all of the Ti–Ti pairs at 3.43 Å and in none at 4.85 Å. The spins form alternating (110) layers, 2.4 Å apart. Only some starts reach its moments, and DFT often gives such a metal moments that the real one lacks, so this one's may not be real.", "This is the lowest state found from nine collinear starts. The list's distances and energies, per Ti, are from rougher runs with fewer k-points, on the structure relaxed from parallel spins. With the two compared states relaxed and with the full k-points, this state lies 29 meV per Ti below the state without moments. The list leaves out further states, from +5.9 up."]}}